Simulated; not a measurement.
{"formula": "MnS", "space_group": "Fm-3m", "property": "relaxed structure and ground state", "method": {"name": "revPBE", "program": "dft", "in_general": "The crystal is relaxed with density functional theory in a plane-wave PAW code, using revPBE, a GGA functional, with spin. DFT starts from a learned potential's guess (PET-MAD or PET-OMat) where that lies near the starting structure, and from the starting structure too where the guess goes far. A few collinear magnetic orders are tried wherever a moment survives, and the relaxation keeps the starting symmetry unless such an order lowers it. All this is at 0 K, for perfectly ordered crystals, without zero-point energy, spin–orbit coupling, a Hubbard U or long-range dispersion forces."}, "structure": {"cell": {"a": 5.189}, "sites": [["Mn", "4a", 0, 0, 0], ["S", "4b", 0.5, 0.5, 0.5]], "relaxed_in": "revPBE", "starting_structure": "a measured one from the Crystallography Open Database", "before_relaxation": {"space_group": "Fm-3m", "cell": {"a": 5.224}, "sites": [["Mn", "4a", 0, 0, 0], ["S", "4b", 0.5, 0.5, 0.5]]}}, "values": {"volume_Å3_per_atom": 17.46, "density_g_per_cm3": 4.14, "formation_energy_eV_per_atom": -0.562, "band_gap_eV": 0.96, "least_direct_gap_eV": 1.33, "magnetic_order": "antiferromagnetic", "net_spin_moment_μB_per_formula_unit": 0.0, "largest_atomic_spin_moment_μB": 4.16}, "measured": ["Measured at an unlisted temperature: a = 5.224 Å (Wyckoff, Crystal Structures, volume 1, 1963; COD 9008675). The relaxed volume is 2.0% smaller."], "notes_on_the_results": {"notes": ["Relaxed MnS: space group Fm-3m, 2 atoms in the primitive cell, 17.46 Å³ per atom, 4.14 g/cm³", "Neighbours: Mn has 6 S at 2.59 Å [MnS₆ octahedron]. S has 6 Mn at 2.59 Å. The shortest Mn–Mn distance is 3.67 Å.", "DFT ends in this structure both from the starting structure and from a learned potential's guess.", "Formation energy: −0.562 eV per atom, from α-Mn (space group I-43m, taken as ferrimagnetic, unlike the real metal) and orthorhombic S₈ (space group Fddd).", "Magnetism: antiferromagnetic, with no net moment. Spins are opposed in half of the Mn–Mn pairs at 3.67 Å and in all at 5.19 Å. The spins form alternating (111) layers, 3.0 Å apart. The pairs that S bridges at over 140° are Mn–S–Mn at 5.19 Å (180°), all opposed. The moments within atomic spheres, whose radii are about 0.4 of each atom's shortest bond and so grow with it, are Mn ±4.16 μB.", "This is the lowest state found from five collinear starts. On the structure relaxed from parallel spins, rougher runs with fewer k-points give the states these energies in meV per Mn, by the share of Mn–Mn pairs that are opposed: this order (half at 3.67 Å and all at 5.20 Å), −142; 2/3 at 3.67 Å and 1/3 at 5.20 Å, −83; 1/4 at 3.67 Å and half at 5.20 Å, −81; 2/3 at 3.67 Å and none at 5.20 Å, −38; parallel, 0. With each relaxed and with the full k-points, this state lies 141 meV per Mn below parallel spins. In the list, the states at −38 and 0 are metals.", "This order strains the crystal by up to 0.7%, which is averaged out in the structure above.", "Band gap (revPBE): 0.96 eV, indirect. The least direct gap is 1.33 eV. That is in the zone of the magnetic cell, which is twice as large as the crystal's primitive cell and folds its bands."]}, "run_times": {"this_calculation": ["revPBE single point, 9 runs (spin-polarised): from 2 s (2 atoms, 7×7×7 k-mesh) to 9 s (8 atoms, 432 k-points, light settings) on 4 vCPUs, summing to 43 s.", "revPBE relaxation, 4 runs (spin-polarised): from 4 s (2 atoms, 1,024 k-points, 3 steps) to 17 s (2 atoms, 14×14×14 k-mesh, 6 steps) on 4 vCPUs, summing to 39 s.", "revPBE single point with band energies, 2 runs (4 atoms, 500 k-points, spin-polarised): 3 s (bands at 13 k-points) and 4 s (bands at 100 k-points) on 4 vCPUs (AMD EPYC).", "Together these used 5.9 vCPU-minutes."]}}